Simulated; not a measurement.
{"formula": "SrO2", "space_group": "I4/mmm", "property": "spin–orbit splittings at the band edges", "method": {"name": "r²SCAN with spin–orbit coupling", "program": "dft", "known_error": "In our tests on 11 semiconductors with no atom heavier than tellurium, r²SCAN's split-off energies were typically 5% under the measured ones (in Carrier and Wei, arXiv:cond-mat/0403409), while its gaps are usually too narrow, and its spin splittings have had only one test against measurement (Sakano et al., arXiv:1205.3005)."}, "notes": ["The bands, and so the gap, were made self-consistent with spin–orbit coupling, with no atom moved.", "The crystal has an inversion, which with time reversal keeps every level twofold, so no band's spins are split.", "Coordinates of k are in the reciprocal axes of the conventional cell.", "The remaining notes are on the crystal's structure and ground state.", "A real form can lie above another if it is made at high pressure or temperature. DFT can also misrank two forms, as r²SCAN puts rutile above anatase, and hcp Co above bcc.", "The gap in r²SCAN is typically 20 to 30% too narrow, by our tests."], "values": {"r²SCAN_gap_without_the_coupling_eV": 3.48, "r²SCAN_gap_with_the_coupling_eV": 3.47, "valence_top_at": "zone-boundary point k = (0, 0, 1)", "conduction_bottom_at": "zone-boundary point k = (0, 0, 1)", "valence_spin_splitting_meV": 0, "valence_spin_splitting_coefficient_α_eV_Å": 0, "conduction_spin_splitting_meV": 0, "conduction_spin_splitting_coefficient_α_eV_Å": 0}, "structure": {"cell": {"a": 3.538, "c": 6.674}, "sites": [["Sr", "2a", 0, 0, 0], ["O", "4e", 0, 0, 0.3885]], "relaxed_in": "r²SCAN", "starting_structure": "a measured one from the Crystallography Open Database"}, "ground_state": {"method": "r²SCAN", "program": "dft", "energy_above_hull_meV_per_atom": 9, "magnetic_order": "none"}, "notes_on_the_results": {"notes": ["Without the coupling, neither edge is a threefold level that lies clear of the other bands, so no split-off energy is given.", "The remaining notes are on the crystal's structure and ground state.", "The crystal lies 9 meV per atom above another structure of this formula, one from OQMD in space group C2/c."]}, "run_times": {"this_property": ["r²SCAN+SOC single point with band energies (3 atoms, 200 k-points, with a search for the band edges): 12 s on 4 vCPUs (AMD EPYC)."]}}